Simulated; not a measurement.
{"material": "amorphous Si oxynitride with 16% N", "nominal_atomic_percent": {"N": 10.39, "O": 54.55, "Si": 35.06}, "how_its_cells_were_made": "The learned potential PET-MAD-S 1.6 cooled 6 melts of about 97 atoms (starting temperature 4200 to 4500 K) at 92 to 99 K/ps, with its pressure corrected to DFT's, to 45% of their starting temperature, and then to 300 K in a few ps. VASP, in r²SCAN+rVV10 without spin, then relaxed each glass's atoms and volume at 0 K. Springs kept the hot anions from pairing. So fast a quench leaves more disorder than a real glass has, and the composition may really crystallise or unmix.", "cells": 6, "density": {"method": "The volume that VASP's r²SCAN+rVV10 gave after the learned potential's quench.", "known_error": "It was 4% from the measured density (root mean square) in 45 oxide glasses and dense films.", "caution": "Some of these results are doubtful; see the notes after them.", "g_per_cm3": 2.4, "notes_on_the_results": {"caution": ["In cell 4, 8.3% of the volume lies over 2.2 Å from any atom, where another cell of this glass has 2%. Such holes can put the density, the conductivity and the dielectric constants far under a dense film's."]}}, "thermal_conductivity": {"method": "Calculated by the harmonic theory of Allen and Feldman, in r²SCAN+rVV10 without spin, by our plane-wave PAW DFT code. That relaxed each cell's atoms again at its volume, to 0.003 eV/Å, and found its force constants by perturbation theory, at 500 eV and Γ. They were interpolated to 4×4×4 wavevectors, with the long-ranged forces of the Born charges. A mode's diffusivity sums its couplings to the others by the heat flux, and we gave that sum's delta function a Gaussian's standard deviation of 1.6 to 1.7 meV, which is four spacings of the lower half of the modes. The modes have Bose–Einstein statistics, and the structure is frozen at every temperature. Anharmonicity, the long free paths of sound waves, any electrons' heat and a film's interfaces are left out.", "known_error": "It usually reads low, and it failed its check on films. For about 55 bulk oxide glasses at room temperature, it gave a median 0.8 of the measured value, and 0.65 to 1.1 for eight in ten. About a quarter of those were measured as diffusivities, which we multiplied by our own heat capacities. For 19 oxide and nitride films the median was 0.8 too, but that range was 0.5 to 1.6, and it predicted the changes between one laboratory's films no better than assuming none. In–Zn and In–Ga–Zn oxides read 0.45 to 0.75, and no oxide of Hf or Zr could be checked. Other temperatures are nearly unchecked, and the cold values can be much lower still, as Si₃N₄'s was at 100 K.", "numerical_tests": "In tests on three to fourteen oxide cells each, other k-points, a higher cutoff or HSE06 moved the value at 300 K by under 2%. Twice the atoms moved Al₂O₃'s by 2%, and SiO₂'s by −1 ± 8%. VASP's force constants, with our own sum, agreed within 3% in two cells.", "at_300_k_w_per_m_k": 0.993, "its_standard_error_over_the_cells": 0.03, "by_cell_at_300_k_w_per_m_k": {"1": 0.947, "2": 1.03, "3": 0.993, "4": 0.905, "5": 1.0, "6": 1.08}, "thermal_diffusivity_at_300_k_mm2_per_s": 0.572, "by_temperature_w_per_m_k": {"100 K": 0.451, "150 K": 0.657, "200 K": 0.804, "250 K": 0.911, "300 K": 0.993, "400 K": 1.11, "500 K": 1.18, "600 K": 1.22}}, "minimum_thermal_conductivity": {"method": "Cahill and Pohl's formula, for comparison, with the speeds of sound from Voigt's averages of VASP's r²SCAN+rVV10 elastic constants. For those a learned potential proposed how the ions follow a strain.", "known_error": "For about 75 oxides and nitrides, the value at 300 K was a median 1.0 times the measured one, and 0.7 to 1.6 for eight in ten. Such cells' Young's moduli average about a fifth under the measured ones, so the speeds are probably a tenth low.", "longitudinal_and_transverse_speeds_km_per_s": [6.77, 4.01], "at_300_k_w_per_m_k": 1.2, "at_high_temperature_w_per_m_k": 1.4}, "thermodynamics": {"method": "Our harmonic sums over the same r²SCAN+rVV10 modes of our DFT code, at constant volume.", "known_error": "They weren't checked against measurements. They leave out anharmonicity, expansion, the glass transition and the configurational entropy.", "heat_capacity_j_per_g_k": {"100 K": 0.236, "150 K": 0.387, "200 K": 0.517, "250 K": 0.629, "300 K": 0.723, "400 K": 0.868, "500 K": 0.967, "600 K": 1.03}, "vibrational_entropy_at_300_k_j_per_k_and_mole_of_atoms": 12.9, "zero_point_energy_mev_per_atom": 106.0}, "vibrations": {"method": "Our sums over the same harmonic r²SCAN+rVV10 modes and Allen–Feldman diffusivities of our DFT code, with the cells pooled. A participation ratio is 1 where all atoms share a mode's energy equally.", "known_error": "They weren't checked against measurements. In four cells of various glasses, VASP's wavenumbers agreed within about 5 cm⁻¹ (root mean square). So small a cell describes the lowest band poorly, and overstates a localised mode's participation ratio.", "columns": ["per cent of the modes", "their mean diffusivity in mm²/s", "per cent of the conductivity at 300 K", "their mean participation ratio at Γ", "per cent of the infrared intensity at Γ, by the Born charges of every cell"], "by_wavenumber_per_cm": {"0 to 100": [4.2, 1.092, 13.6, 0.44, 0.0], "100 to 200": [10.7, 0.83, 25.6, 0.5, 0.2], "200 to 300": [11.9, 0.692, 22.2, 0.49, 0.8], "300 to 400": [13.4, 0.537, 17.3, 0.5, 4.2], "400 to 500": [11.8, 0.376, 9.3, 0.46, 9.2], "500 to 600": [5.8, 0.318, 3.2, 0.41, 3.0], "600 to 700": [5.2, 0.412, 3.0, 0.37, 3.1], "700 to 800": [7.9, 0.303, 2.7, 0.32, 5.8], "800 to 900": [6.9, 0.171, 1.1, 0.24, 10.1], "900 to 1000": [5.1, 0.12, 0.4, 0.12, 20.3], "1000 to 1100": [7.8, 0.201, 0.8, 0.21, 26.7], "1100 to 1200": [6.6, 0.275, 0.7, 0.2, 12.1], "1200 to 1300": [2.5, 0.221, 0.2, 0.1, 3.6], "1300 to 1400": [0.1, 0.041, 0.0, 0.02, 0.3], "1400 to 1500": [0.1, 0.087, 0.0, 0.03, 0.4]}}, "dielectric_response": {"method": "Perturbation theory in r²SCAN+rVV10 by our DFT code, on a shifted 2×2×2 mesh, with the ions' part from the harmonic modes at Γ. One soft mode can dominate that part in a cell, so these are medians over every cell.", "known_error": "These weren't themselves checked against measurements. In 356 oxide cells both constants were a median 2% above those of a method in VASP, whose static constant erred by about 25% against measured oxides. That one was 1.6 to 1.8 times too high for five of nine films with much La or Zr, and only 0.4 to 0.6 of the four highest measured constants, those of Nb₂O₅, SrTa₂O₆, LaLuO₃ and a bismuth borate.", "electronic_dielectric_constant": 2.4, "static_dielectric_constant": 4.45, "mean_born_charges_e": {"N": -1.96, "O": -1.68, "Si": 3.2}}, "run_times": ["r²SCAN+rVV10 relaxation, perturbation theory with a field and Allen–Feldman sums in our DFT code, 6 runs (97 atoms): 360 to 447 s each on 16 vCPUs (AMD EPYC)."]}